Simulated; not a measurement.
{"formula": "BaRuO3", "space_group": "P3m1", "property": "infrared spectrum", "method": {"name": "r²SCAN, from the harmonic vibrations at Γ and the Born charges, with those charges from Berry phases, and with the electronic permittivity in PBEsol+U (U = 3.5 eV on Ru)", "program": "dft", "known_error": "In our tests of r²SCAN on 200 measured infrared and Raman lines of 41 crystals, half of the frequencies were within 1.6% and nine in ten within 7%, soft ones worst, but no intensity was compared with a measurement; none of those tests was on a magnet."}, "notes": ["By symmetry, the optical modes are 7A1 + 9E, seen in both Raman and infrared spectra; and 2A2, seen in neither.", "Only a few kinds of bond are examined in naming a mode's motion, so it may also stretch others.", "The magnetic order has less symmetry than the atoms, and the modes are averaged over its domains, so any splitting that it causes is left out.", "The lines are at their harmonic, transverse frequencies. Stability away from Γ wasn't calculated. Intensities are areas, averaged over directions and for a mole of the formula as it's written. A relative one has the largest as 100, and is null where symmetry forbids the line. Brackets give the direction of the field that is absorbed. Only the main shares of the kinetic energy are given.", "The remaining notes are on the crystal's structure and ground state.", "r²SCAN can choose the wrong magnetic order, or give one to a crystal that really has none."], "caution": "Some of these results are doubtful; see the notes after them.", "values": {"infrared_active_lines": 16, "strongest_line_cm-1": 366, "its_intensity_km_per_mol": 4242, "total_intensity_km_per_mol": 5649, "highest_polar_longitudinal_frequency_cm-1": 669, "lines": [{"frequency_cm-1": 55, "symmetry": "A1 (∥ c)", "relative_intensity": 2, "raman_active": true, "kinetic_energy": "Ba 53%, Ru 32%, O 15%"}, {"frequency_cm-1": 79, "symmetry": "A1 (∥ c)", "relative_intensity": 0, "raman_active": true, "kinetic_energy": "Ba 99%"}, {"frequency_cm-1": 100, "symmetry": "A2", "relative_intensity": null, "raman_active": false, "kinetic_energy": "O 100%"}, {"frequency_cm-1": 104, "symmetry": "E (⊥ c)", "relative_intensity": 0, "raman_active": true, "kinetic_energy": "Ba 98%"}, {"frequency_cm-1": 114, "symmetry": "E (⊥ c)", "relative_intensity": 7, "raman_active": true, "kinetic_energy": "Ba 54%, Ru 31%, O 15%"}, {"frequency_cm-1": 211, "symmetry": "E (⊥ c)", "relative_intensity": 0, "raman_active": true, "kinetic_energy": "Ru 82%, O 18%"}, {"frequency_cm-1": 224, "symmetry": "E (⊥ c)", "relative_intensity": 0, "raman_active": true, "kinetic_energy": "O 99%", "motion": "stretches Ru–O"}, {"frequency_cm-1": 242, "symmetry": "E (⊥ c)", "relative_intensity": 0, "raman_active": true, "kinetic_energy": "O 97%"}, {"frequency_cm-1": 286, "symmetry": "A2", "relative_intensity": null, "raman_active": false, "kinetic_energy": "O 100%"}, {"frequency_cm-1": 366, "symmetry": "A1 (∥ c)", "relative_intensity": 100, "raman_active": true, "kinetic_energy": "O 85%", "motion": "stretches Ru–O"}, {"frequency_cm-1": 393, "symmetry": "E (⊥ c)", "relative_intensity": 3, "raman_active": true, "kinetic_energy": "O 90%"}, {"frequency_cm-1": 398, "symmetry": "A1 (∥ c)", "relative_intensity": 0, "raman_active": true, "kinetic_energy": "Ru 78%, O 22%"}, {"frequency_cm-1": 407, "symmetry": "E (⊥ c)", "relative_intensity": 0, "raman_active": true, "kinetic_energy": "O 85%, Ru 15%", "motion": "stretches Ru–O"}, {"frequency_cm-1": 439, "symmetry": "A1 (∥ c)", "relative_intensity": 0, "raman_active": true, "kinetic_energy": "O 82%, Ru 18%", "motion": "stretches Ru–O"}, {"frequency_cm-1": 515, "symmetry": "E (⊥ c)", "relative_intensity": 3, "raman_active": true, "kinetic_energy": "O 97%", "motion": "stretches Ru–O"}, {"frequency_cm-1": 618, "symmetry": "A1 (∥ c)", "relative_intensity": 0, "raman_active": true, "kinetic_energy": "O 80%, Ru 20%", "motion": "stretches Ru–O"}, {"frequency_cm-1": 626, "symmetry": "E (⊥ c)", "relative_intensity": 16, "raman_active": true, "kinetic_energy": "O 81%, Ru 19%", "motion": "stretches Ru–O"}, {"frequency_cm-1": 667, "symmetry": "A1 (∥ c)", "relative_intensity": 0, "raman_active": true, "kinetic_energy": "O 99%", "motion": "stretches Ru–O"}]}, "structure": {"cell": {"a": 5.76, "c": 5.094}, "sites": [["Ba", "1a", 0, 0, 0], ["Ba", "1b", "1/3", "2/3", 0.4937], ["Ru", "1c", "2/3", "1/3", 0.1703], ["Ru", "1c", "2/3", "1/3", 0.6968], ["O", "3d", 0.5068, 0.4932, 0.9312], ["O", "3d", 0.8151, 0.1849, 0.4317]], "relaxed_in": "r²SCAN", "starting_structure": "a calculated one from the Alexandria database"}, "ground_state": {"method": "r²SCAN", "program": "dft", "energy_above_hull_meV_per_atom": 27, "magnetic_order": "antiferromagnetic", "kind_of_order_is_decided_in_this_method": false}, "notes_on_the_results": {"notes": ["HSE06 gave no electronic permittivity. The electrons, or their response, did not reach self-consistency. So PBEsol stood in for HSE06, with a U of 3.5 eV on Ru. In our tests PBEsol+U's value was 8 to 34% above HSE06's in seven magnets, and 81% in one with a narrow gap, so it doesn't compare well with another crystal's in HSE06.", "The Born charges, as means over directions and each element's atoms, are 3.04 for Ba, 3.38 for Ru and −2.14 for O. A line's dipole needn't follow from the mean Born charges, since their principal values run from 1.68 to 6.97 for Ru and from −6.51 to 0.26 for O.", "In this method a strain lowers the structure's energy, so it is mechanically unstable, and these values are for it undistorted.", "The remaining notes are on the crystal's structure and ground state.", "The crystal lies 27 meV per atom above another structure of this formula, one from the Materials Project in space group P6_3/mmc.", "The magnetic order is undecided, since the states that were compared may fill their orbitals differently.", "Without a U, the gap in r²SCAN of a compound with moments on an open d shell can be several times too narrow.", "The ground state leaves out spin–orbit coupling, which is strong on Ru, and can change or remove the moments, and with them the order and any gap."]}, "run_times": {"this_property": ["r²SCAN finite-difference Γ-point phonons with their ground state (20 atoms, 144 k-points, spin-polarised): 12 min on 16 vCPUs (AMD EPYC).", "r²SCAN single point with Berry-phase polarisation, 37 runs (20 atoms, 7×7×7 k-mesh, spin-polarised): 30 s to 2.2 min each on 16 vCPUs, summing to 48 min.", "HSE06 single point (20 atoms, 36 k-points, spin-polarised): 48 s on 16 vCPUs (AMD EPYC).", "HSE06 DFPT permittivity and Born charges with their ground state, stopped by an error, 2 runs (20 atoms, 36 k-points, spin-polarised): 10 to 12 min each on 32 vCPUs (AMD EPYC).", "PBEsol+U single point, 4 runs (20 atoms, spin-polarised): from 24 s (24 k-points, light settings) to 54 s (36 k-points) on 4 vCPUs (Intel Xeon), summing to 2.5 min.", "PBEsol+U single point (20 atoms, 144 k-points, spin-polarised): 44 s on 16 vCPUs (Intel Xeon).", "PBEsol+U search for the lowest filling of the orbitals, 2 runs (20 atoms, 12 k-points, spin-polarised, light settings): 23 s to 8.8 min each on 4 vCPUs (Intel Xeon).", "PBEsol+U single point with band energies, 3 runs (20 atoms, 144 k-points, spin-polarised): from 23 s (bands at 15 k-points) to 42 s (bands at 197 k-points) on 16 vCPUs (AMD EPYC), summing to 89 s.", "PBEsol+U DFPT permittivity and Born charges with their ground state (20 atoms, 96 k-points, 384-point k-mesh for the field's response in a reduced basis, spin-polarised): 14 min on 32 vCPUs (Intel Xeon).", "Together these used 37 vCPU-hours."]}}